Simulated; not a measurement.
{"formula": "Rb2PdBr6", "space_group": "Fm-3m", "property": "Bader charges", "method": {"name": "r²SCAN+rVV10, with Bader's analysis of the density", "program": "our DFT code", "known_error": "In our tests on over 100 crystals, our DFT code's and VASP's mean charges of an element differed by 0.01 e in the median, and by about 0.3 e at most, in perchlorates, where our DFT code's match a calculation with all the electrons."}, "notes": ["A Bader charge is not an oxidation state: in a salt it's usually smaller, and in an alloy it also counts how the atoms share the space.", "Our own script averages the atoms' charges, and gives any maximum of the density on a bond between two like atoms of a non-metal or metalloid to those atoms."], "caution": "The crystal's structure or ground state is in some doubt; see the notes after the results.", "structure": {"cell": {"a": 10.308}, "sites": [["Rb", "8c", 0.25, 0.25, 0.25], ["Pd", "4a", 0, 0, 0], ["Br", "24e", 0.241, 0, 0]], "relaxed_in": "r²SCAN+rVV10", "starting_structure": "a calculated one from the Materials Project"}, "values": {"mean_charges_e": {"Rb": 0.86, "Pd": 0.71, "Br": -0.41}, "mean_basin_volumes_Å3": {"Rb": 27.3, "Pd": 14.1, "Br": 34.2}}, "ground_state": {"method": "r²SCAN+rVV10", "program": "our DFT code", "energy_above_hull_meV_per_atom": 0, "magnetic_order": "none"}, "notes_on_the_results": {"notes": ["The remaining notes are on the crystal's structure and ground state.", "In our tests on compounds of Rh, Ir, Pd, Pt or Au with oxygen or a halogen, so narrow a gap in r²SCAN+rVV10 was typically 45 to 65% narrower than HSE06's, which may itself be too wide."]}, "run_times": {"this_property": ["Our DFT code, r²SCAN+rVV10 single point with Bader charges (9 atoms, 5×5×5 k-mesh): 13 s on 4 vCPUs (AMD EPYC)."]}}